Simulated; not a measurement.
{"formula": "C13H14N4S", "space_group": "Pc", "property": "effective masses", "method": {"name": "r²SCAN+rVV10 without spin–orbit coupling or phonons, as the bare bands' conductivity masses, averaged over each edge's carriers at 300 K", "program": "The DFT code and BoltzTraP2 26.3.1"}, "notes": ["A carrier's mass is the harmonic mean over directions.", "The distance to the next band is the least at one k-point, among the states within 0.1 eV of the edge.", "A density-of-states mass gives the effective density of states at 300 K, and can lie under the conductivity mass where a band isn't parabolic.", "Values are capped at 50 mₑ. A heavier mass is only rough, and the interpolation's noise can make it far too light.", "Coordinates of k are in the reciprocal axes of the conventional cell.", "The remaining notes are on the crystal's structure and ground state.", "In a crystal of molecules, the gap in r²SCAN+rVV10 was typically 35 to 45% narrower than by G₀W₀ in our tests."], "caution": "Some of these results are doubtful; see the notes after them.", "structure": {"cell": {"a": 6.831, "b": 9.074, "c": 10.373, "beta": 108.58}, "sites": [["C", "2a", 0, 0.0042, 0], ["C", "2a", 0.0675, 0.2425, 0.4253], ["C", "2a", 0.1461, 0.4785, 0.335], ["C", "2a", 0.2323, 0.3549, 0.0395], ["C", "2a", 0.2987, 0.4408, 0.9508], ["C", "2a", 0.4109, 0.1565, 0.7563], ["C", "2a", 0.5104, 0.4472, 0.9723], ["C", "2a", 0.5606, 0.2856, 0.1624], ["C", "2a", 0.5834, 0.2097, 0.7278], ["C", "2a", 0.6108, 0.013, 0.93], ["C", "2a", 0.643, 0.3689, 0.0798], ["C", "2a", 0.7772, 0.1596, 0.8052], ["C", "2a", 0.7934, 0.06, 0.9103], ["H", "2a", -0.0106, 0.4859, 0.8258], ["H", "2a", 0.0681, 0.3487, 0.026], ["H", "2a", 0.1068, 0.0956, 0.0367], ["H", "2a", 0.1747, 0.494, 0.7401], ["H", "2a", 0.2044, 0.0492, 0.3903], ["H", "2a", 0.2349, 0.2662, 0.2914], ["H", "2a", 0.2574, 0.195, 0.6985], ["H", "2a", 0.5716, 0.5129, 0.9065], ["H", "2a", 0.5657, 0.2889, 0.6465], ["H", "2a", 0.617, 0.0656, 0.5102], ["H", "2a", 0.6596, 0.2234, 0.2478], ["H", "2a", 0.8085, 0.3724, 0.0997], ["H", "2a", 0.9143, 0.1981, 0.7837], ["H", "2a", 0.9798, 0.052, 0.5879], ["N", "2a", 0.0982, 0.0958, 0.4302], ["N", "2a", 0.1578, 0.3192, 0.3483], ["N", "2a", 0.358, 0.2785, 0.1433], ["N", "2a", 0.423, 0.0586, 0.8548], ["S", "2a", 0.9244, 0.3266, 0.5107]], "relaxed_in": "r²SCAN+rVV10", "starting_structure": "a measured one from the Crystallography Open Database"}, "values": {"electron_mass_mₑ": 17, "electron_masses_by_direction_mₑ": {"at 17° from c": 13, "along b": 17, "at 17° from the normal to the bc plane": 26}, "electron_density_of_states_mass_mₑ": 15, "effective_density_of_conduction_states_at_300_K_per_cm3": 1.5e+21, "conduction_bottom_at": "zone-boundary point k = (0, 0.5, 0)", "distance_to_the_next_conduction_band_eV": 0.0, "hole_mass_mₑ": "over 50", "hole_masses_by_direction_mₑ": {"at 5° from a": 49, "along b": "over 50", "at 5° from the normal to the ab plane": "over 50"}, "hole_density_of_states_mass_mₑ": 23, "effective_density_of_valence_states_at_300_K_per_cm3": 2.7e+21, "valence_top_at": "zone-boundary point k = (0.5, 0, 0)", "distance_to_the_next_valence_band_eV": 0.0}, "ground_state": {"method": "r²SCAN+rVV10", "program": "dft", "energy_above_hull_meV_per_atom": 192, "magnetic_order": "none"}, "notes_on_the_results": {"notes": ["Two bands meet at the conduction bottom, to within 5 meV.", "Holes, whose edge lies at the zone-boundary point k = (0.5, 0, 0): 48.8 mₑ at 5° from a, 77 along b and 91 at 5° from the normal to the ab plane, with a harmonic mean of 68. Their density-of-states mass, with all bands and valleys, is 22.6 mₑ. At the edge's own wavevector, the next band lies 0.01 eV lower. Among the states within 0.1 eV of the edge, that vertical distance falls to zero.", "HSE06 puts the valence top at zone-boundary point k = (0, 0.5, 0), so the holes' masses may differ from these."], "on_the_method": {"known_error": "We have no test on crystals of molecules or on bands as narrow as its electrons' and holes', whose masses depend strongly on the functional, and whose real carriers often hop as small polarons."}}, "run_times": {"this_property": ["r²SCAN+rVV10 single point with band energies, 6 runs (64 atoms, 20 k-points): from 15 s (bands at 2 k-points) to 2.6 min (bands at 320 k-points) on 16 vCPUs (Intel Xeon), summing to 6.8 min.", "BoltzTraP2, band interpolation and Boltzmann transport (64 atoms, 8 bands, 182 irreducible k-points): 6 s on 4 vCPUs (AMD EPYC).", "Together these used 1.8 vCPU-hours."]}}